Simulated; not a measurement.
{"formula": "BaZnO2", "space_group": "R-3m", "property": "effective masses", "method": {"name": "r²SCAN without spin–orbit coupling or phonons, as the bare bands' conductivity masses, averaged over each edge's carriers at 300 K", "program": "The DFT code and BoltzTraP2 26.3.1", "known_error": "In our tests against HSE06 with spin–orbit coupling, r²SCAN's mean masses were 8% off for the electrons of 12 semiconductors and 13% off for the holes of nine, which were mostly too light."}, "notes": ["A carrier's mass is the harmonic mean over directions.", "The distance to the next band is the least at one k-point, among the states within 0.1 eV of the edge.", "Coordinates of k are in the reciprocal axes of the conventional cell.", "The remaining notes are on the crystal's structure and ground state.", "The gap in r²SCAN is typically 20 to 30% too narrow, by our tests."], "caution": "The crystal's structure or ground state is in some doubt; see the notes after the results.", "values": {"electron_mass_mₑ": 0.61, "electron_masses_by_direction_mₑ": {"in the ab plane": 0.67, "along c": 0.52}, "electron_density_of_states_mass_mₑ": 0.59, "effective_density_of_conduction_states_at_300_K_per_cm3": 1.2e+19, "conduction_bottom_at": "Γ", "distance_to_the_next_conduction_band_eV": 4.09, "hole_mass_mₑ": 1.8, "hole_masses_by_direction_mₑ": {"in the ab plane": 2.3, "along c": 1.2}, "hole_density_of_states_mass_mₑ": 4.8, "effective_density_of_valence_states_at_300_K_per_cm3": 2.6e+20, "valence_top_at": "zone-boundary point k = (0.5, 0, 0.5)", "distance_to_the_next_valence_band_eV": 0.0}, "structure": {"cell": {"a": 4.107, "c": 18.247}, "sites": [["Ba", "3a", 0, 0, 0], ["Zn", "3b", 0, 0, 0.5], ["O", "6c", 0, 0, 0.4045]], "relaxed_in": "r²SCAN", "starting_structure": "a calculated one from the Alexandria database"}, "ground_state": {"method": "r²SCAN", "program": "dft", "energy_above_hull_meV_per_atom": 155, "magnetic_order": "none"}, "notes_on_the_results": {"notes": ["The remaining notes are on the crystal's structure and ground state.", "The crystal lies 155 meV per atom above another structure of this formula, a measured one (COD 1540010) in space group P3_121."]}, "run_times": {"this_property": ["r²SCAN single point with band energies, 5 runs (4 atoms, 108 k-points): from 6 s (bands at 135 k-points) to 9 s (bands at 320 k-points) on 4 vCPUs (AMD EPYC), summing to 41 s.", "BoltzTraP2, band interpolation and Boltzmann transport (4 atoms, 3 bands, 465 irreducible k-points): 9 s on 4 vCPUs (AMD EPYC).", "Together these used 3.3 vCPU-minutes."]}}